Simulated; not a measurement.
{"formula": "MgNiCu4Zn2", "space_group": "P4/mmm", "property": "optical response and colour of a metal", "method": {"name": "r²SCAN", "program": "dft", "known_error": "In our tests on 21 metals, its reflectance near 633 nm missed the measured one by 4 percentage points in the median, but by 19 to 28 in copper, TiN and AuAl₂, and in an earlier test by 38 in VN."}, "notes": ["The spectrum is that of independent particles, without local fields or spin–orbit coupling. The free electrons' damping isn't calculated, but taken as 0.1 eV. The transitions between bands are smeared by 0.1 eV, and their lifetimes, which would smooth peaks and dips, are left out.", "A reflectance is a flat surface's at normal incidence, and the colour is that of its mirror reflection in daylight. They and ε are means over polarisations. The film is free-standing and has that mean ε, and the sunlight is AM1.5G. The sphere is far smaller than the wavelength, and a value for a range is a mean over photon energy.", "r²SCAN puts the filled d bands of Cu too high, so any transitions from them begin too low, in a true metal by some tenths of an eV.", "The lowest plasmon is taken as the first energy at which ε₁ rises through zero with an ε₂ under 2, or under 5 if that zero is sharp. The strongest peak of energy loss can lie far higher. Over 8 eV ε₁ often grazes zero, so the plasmon can be many eV wide, and another zero could have counted. Its energy hasn't been tested against measurement."], "caution": "The crystal's structure or ground state is in some doubt; see the notes after the results.", "values": {"unscreened_plasma_energy_of_free_electrons_eV": 7.12, "least_unscreened_plasma_energy_over_polarisations_eV": 6.7, "polarisation_of_plasmon_and_onset": "none, as they are those of the mean ε", "lowest_plasmon_eV": 11.93, "interband_onset_eV": null, "reflectance_percent": {"450 nm": 56, "550 nm": 67, "633 nm": 70, "650 nm": 70}, "permittivity_at_633_nm": {"ε1": -13, "ε2": 16}, "interband_ε2": {"0.5 eV": 75, "0.75 eV": 29, "1 eV": 15, "1.25 eV": 12, "1.5 eV": 16, "2 eV": 14, "3 eV": 9.8, "5 eV": 5.6}, "plasmonic_quality_−ε1/ε2_at_633_nm": 0.86, "colour_CIELAB": {"L*": 85, "a*": 0, "b*": 9, "C*": 9}, "sunlight_absorbed_by_an_opaque_piece_percent": 26, "daylight_through_a_10_nm_film_percent": 30, "width_of_hyperbolic_range_eV": 0.0, "absorption_of_a_small_sphere_in_water_um2_per_um3": {"400 to 700 nm": 21, "700 to 1350 nm": 3.8}, "mean_interband_ε2_from_800_to_2500_nm": 23}, "structure": {"cell": {"a": 3.802, "c": 6.924}, "sites": [["Mg", "1a", 0, 0, 0], ["Ni", "1d", 0.5, 0.5, 0.5], ["Cu", "4i", 0, 0.5, 0.2641], ["Zn", "1b", 0, 0, 0.5], ["Zn", "1c", 0.5, 0.5, 0]], "relaxed_in": "r²SCAN", "starting_structure": "a calculated one from the Open Quantum Materials Database"}, "ground_state": {"method": "r²SCAN", "program": "dft", "energy_above_hull_meV_per_atom": 84, "magnetic_order": "none"}, "notes_on_the_results": {"notes": ["The free electrons' plasma energy is 7.12 eV (7.3 across c and 6.7 along c). With the transitions between bands, the lowest plasmon lies at 11.93 eV, where the mean ε₁ rises through zero and ε₂, with the free electrons' part, is 1.4.", "Up to 8 eV, the mean ε₂ of the transitions between bands has local peaks of 18 at 1.7 eV and 10 at 4.1 eV. It is already over 1 at 0.3 eV, the lowest energy that is looked at, so no onset is given. A clear window, in which it stays under 1 just above the plasmon, is looked for only where the plasmon lies under 5 eV.", "Between 0.5 and 5 eV, a small sphere of it in water absorbs with its most prominent peak at 3.57 eV, where its cross-section for each volume is 53 μm² per μm³ and ε is −2.9 + 7.1i. By 5 eV that cross-section has risen further, to 92. The sphere's plasmon needs ε₁ near −3.5 and a small ε₂.", "From 3.93 eV to 4.01 eV, ε₁ is negative for one polarisation and positive for another. But to count as hyperbolic it has to be larger in size than ε₂ in both, and no such range is 0.05 eV wide. Within that stretch it comes nearest at 3.96 eV, where ε is −2.4 + 8.7i across c and 0.33 + 10i along c.", "The remaining notes are on the crystal's structure and ground state.", "The crystal's relaxation moved far from the starting structure."]}, "run_times": {"this_property": ["r²SCAN single point with independent-particle optics (8 atoms, 576 k-points, 105 bands, k·p interpolation between the k-points): 39 s on 4 vCPUs (AMD EPYC)."]}}